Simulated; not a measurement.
{"subject": "A step of wet etching: the Si–C bond of Si(OH)₃–C₆H₅, attacked in water by water, with 3 further water molecules", "context": "The cluster is a free molecule that stands for one site of a low-k film, as made or after a plasma, with no lattice to hold it. The etchant is met in rinses and every aqueous bath. Clusters and etchants are crossed systematically, so this needn't be a workable etch, and one step's rate isn't a film's etch rate.", "cluster_smiles": "O[Si:1](O)(O)[c:2]1ccccc1", "etchant_smiles": "[OH2:3]", "numbered_atoms": "1 is the centre, 2 leaves it, and 3 or an atom like it attacks. Protons on N, O, S and halogens are free to move, so the names are of the starting forms.", "total_charge": 0, "method": {"search": "A learned potential (OrbMol-v2), with a correction for the solvent that we fitted to DFT, searched at random for the complexes, intermediates and saddles, with protons passing directly or by way of the other molecules. It kept only paths on which the named etchant breaks the named bond, though a water may bind the centre too, and which leave the cluster's other bonds whole. So an attack by another of the molecules, on another bond or on a capping group may be faster. Most of that search ran on a quicker network that we taught to copy the potential, which then refined the lowest. All structures are closed shells, so no path by way of radicals, or of the solid's own electrons and holes, was searched.", "structures_and_vibrations": "B3LYP-D4 in PySCF, in a C-PCM continuum of water with SMD's radii (but at least 2 Å for metals), then converged the lowest candidates, followed each saddle downhill to both its ends by relaxations in short steps, and gave the vibrations, by differences of its forces. Its basis is def2-SVP on H to F, and def2-TZVP on heavier atoms without the main groups' f functions, with diffuse functions on N, chalcogens and halogens. Every structure, vibration and energy here is from DFT or beyond. ", "energies": "Final energies are single points by PySCF, in the def2-TZVPD basis with density fitting, in SMD's continuum of water at 25 °C, with SMD18's radii for Br and I and at least 2 Å for each metal. Elements past Kr have def2's scalar-relativistic core potentials, and there is no other relativity, no spin–orbit coupling and no counterpoise correction. The second continuum is C-PCM, with 1.2 times the van der Waals radii (1.32 Å for H, and at least 2.4 Å for metals) and no surface tensions. The values in a vacuum are on the same structures. There most ions with two or more negative charges don't bind their last electrons, which only the basis holds in. CCSD(T) is a composite estimate of its basis limit in a vacuum, with ωB97M-V's solvation energy added: Hartree–Fock in quadruple zeta, MP2's correlation extrapolated from triple and quadruple zeta (both by PySCF), and Psi4's DLPNO-CCSD(T) less its local MP2 in triple zeta, with its normal cut-offs, but for a tight one on pairs and looser ones on triples. The bases are jun-cc-pV(n+d)Z for H, B to F and Al to Cl, cc-pwCVnZ for the d block, and aug-cc-pwCVnZ less its highest diffuse shell for the heavier p block, with core potentials from Cu on. The d block's outer cores and the heavier p block's d shells are correlated, and other cores are frozen. On 14 small reactions of ours, the local approximation was 0.014 eV (0.6% of their mean size) from canonical CCSD(T) on average, and at most 0.04 eV (3%), and bound every complex a little too weakly.", "charges_and_bond_orders": "Charges, Wiberg's bond orders (both in intrinsic atomic orbitals) and frontier levels are ωB97M-V's in SMD. Atoms are numbered by their lines in that point's own structure, and angles are in degrees.", "free_energies": "A free energy adds to each method's energy the zero-point and thermal terms of a rigid rotor and harmonic oscillator, with Grimme's free-rotor entropy for soft modes, at 1 mol/L. Each state is the lowest arrangement that was found for it, with no symmetry number or entropy of conformers, so values are for one bond. Changes of conformer and of hydrogen bonds, the moves of protons away from an intermediate's centre or within the reactants' and products' complexes, and a metal's uptake of water are all taken to be fast.", "barriers_and_rates": "The barrier is the largest rise in free energy along the path, from the separate reactants, their complex, or any intermediate that is reached before that rise's top. B3LYP-D4, with estimated thermal terms, judges which minima off the path are so reached. But where such a minimum seemed deep enough to raise the barrier, and its way in lay within about 30 kJ/mol of that top, ωB97M-V at 25 °C settles it for all methods. Every method's barrier is along the path that is lowest by ωB97M-V, which needn't be its own lowest. Rates are Eyring's, with no tunnelling or recrossing. The continuum is that of pure water at 25 °C at every temperature, which is a rough stand-in for a hot or concentrated bath, and its own entropy is counted in the energy. Bringing molecules together costs a gas's entropy here, so a barrier from the separate reactants probably grows too fast with temperature, by roughly 15 kJ/mol in 100 K, and these rates give no reliable activation energy."}, "known_errors": "These calculations missed their check against measurements, in every method. On 31 measured rates of molecules in water, ωB97M-V's barriers are 13 kJ/mol (17%) off on average, which is over a hundredfold in rate. It orders 49 of 53 clearly different pairs of molecules' rates rightly, but its differences are about as far off as the measured ones are large. Against 19 etch rates of Si, Ge and their compounds, each taken as one site's barrier, it's 27 kJ/mol (30%) off, and orders only 16 of 21 clear pairs rightly, so it doesn't predict selectivities. Its 22 activation energies are 30 kJ/mol (51%) too low on average. No molecule tested an oxidation, fluoride's attack on Si, or any bond of Si or Ge but Si–O, and nothing tested HfO₂, ZrO₂, a low-k film or any III–V compound but AlN. In our own tests, three new searches in place of the one, with an earlier and less thorough way of following them up, moved 102 barriers by 4 kJ/mol (6%) on average, 13 of them by over 10, and by at most 26. Converging and vibrating the structures again in a triple-zeta basis on every atom moved 21 smaller cases' barriers by 1.2 kJ/mol (1.4%) on average, and by at most 4. The forces leave out the grid's response. Adding it, on a finer grid, moved 34 structures' free energies by 0.3 kJ/mol on average (0.4% of a typical barrier), and by at most 3.", "separate_reactants": {"about": "The zero of every level is the cluster alone at 1 mol/L, and the etchant together with its waters at 13.8 mol/L, which is pure water's 55.3 shared among such clusters, each in the continuum.", "cluster": {"centre": "Si2", "centre's_charge": 1.85, "centre's_neighbours": [{"atoms": "Si2–C5", "group": "C(C)(C), which leaves", "length_ang": 1.85, "bond_order": 0.75, "charge": -0.47}, {"atoms": "Si2–O1", "group": "OH", "length_ang": 1.647, "bond_order": 0.75, "charge": -0.91, "hydrogen_bonds_accepted": 0, "angle_from_the_leaving_atom": 113}, {"atoms": "Si2–O3", "group": "OH", "length_ang": 1.644, "bond_order": 0.76, "charge": -0.91, "hydrogen_bonds_accepted": 0, "angle_from_the_leaving_atom": 106}, {"atoms": "Si2–O4", "group": "OH", "length_ang": 1.646, "bond_order": 0.75, "charge": -0.91, "hydrogen_bonds_accepted": 0, "angle_from_the_leaving_atom": 113}], "highest_filled_eV": -9.452, "lowest_empty_eV": 0.695, "imaginary_modes_counted_as_real_per_cm": ["17i"]}, "etchant_with_its_waters": {"molecules": "4 H₂O", "highest_filled_eV": -11.552}}, "mechanism": "direct: no adduct of the new group was found to lie on the path", "lowest_path_found": [{"point": "the reactants' complex", "molecules": "SiC₆H₈O₃ + 4 H₂O", "free_energy_at_25_C_kJ_per_mol": {"ωB97M-V": 7.0, "PBE0-D3(BJ)": 4.0, "r²SCAN-D4": 2.2, "LC-ωPBE-D3(BJ)": 8.3, "ωB97M-V in C-PCM": 10.2}, "energy_without_thermal_terms_by_ωB97M-V_kJ_per_mol": -47.5, "centre": "Si2", "centre's_charge": 1.84, "centre's_neighbours": [{"atoms": "Si2–C5", "group": "C(C)(C), which leaves", "length_ang": 1.859, "bond_order": 0.73, "charge": -0.47}, {"atoms": "Si2–O1", "group": "OH", "length_ang": 1.638, "bond_order": 0.76, "charge": -0.94, "hydrogen_bonds_accepted": 0, "angle_from_the_leaving_atom": 111}, {"atoms": "Si2–O3", "group": "OH", "length_ang": 1.65, "bond_order": 0.74, "charge": -0.91, "hydrogen_bonds_accepted": 0, "angle_from_the_leaving_atom": 114}, {"atoms": "Si2–O4", "group": "OH", "length_ang": 1.641, "bond_order": 0.76, "charge": -0.94, "hydrogen_bonds_accepted": 0, "angle_from_the_leaving_atom": 109}]}, {"point": "saddle 1", "what": "Between the two ends of its descents, Si2–O14 forms, Si2–C5 breaks, H23 moves from O11 to C5, H24 moves from O12 to O11, H26 moves from O13 to O12 and H29 moves from O14 to O13.", "unstable_mode_per_cm": "1012i", "that_mode_mostly_changes": ["O11–H23", "C5–H23"], "free_energy_at_25_C_kJ_per_mol": {"ωB97M-V": 165.6, "PBE0-D3(BJ)": 160.0, "r²SCAN-D4": 142.5, "LC-ωPBE-D3(BJ)": 166.7, "ωB97M-V in C-PCM": 171.4}, "energy_without_thermal_terms_by_ωB97M-V_kJ_per_mol": 115.8, "centre": "Si2", "centre's_charge": 1.8, "centre's_neighbours": [{"atoms": "Si2–C5", "group": "C(C)(C), which leaves", "length_ang": 2.141, "bond_order": 0.41, "charge": -0.46}, {"atoms": "Si2–O1", "group": "OH", "length_ang": 1.683, "bond_order": 0.7, "charge": -0.91, "hydrogen_bonds_accepted": 0, "angle_from_the_leaving_atom": 88}, {"atoms": "Si2–O3", "group": "OH", "length_ang": 1.68, "bond_order": 0.69, "charge": -0.92, "hydrogen_bonds_accepted": 0, "angle_from_the_leaving_atom": 88}, {"atoms": "Si2–O4", "group": "OH", "length_ang": 1.684, "bond_order": 0.69, "charge": -0.92, "hydrogen_bonds_accepted": 0, "angle_from_the_leaving_atom": 88}, {"atoms": "Si2–O14", "group": "OH", "length_ang": 1.765, "bond_order": 0.57, "charge": -0.9, "hydrogen_bonds_accepted": 1, "angle_from_the_leaving_atom": 178}], "other_changing_bonds": [{"atoms": "C5–H23", "length_ang": 1.426, "bond_order": 0.34}, {"atoms": "O11–H23", "length_ang": 1.209, "bond_order": 0.43}, {"atoms": "O11–H24", "length_ang": 1.024, "bond_order": 0.66}, {"atoms": "O12–H24", "length_ang": 1.563, "bond_order": 0.17}]}, {"point": "the products' complex", "molecules": "C₆H₆ + SiH₄O₄ + 3 H₂O", "free_energy_at_25_C_kJ_per_mol": {"ωB97M-V": -82.7, "PBE0-D3(BJ)": -78.1, "r²SCAN-D4": -87.0, "LC-ωPBE-D3(BJ)": -78.3, "ωB97M-V in C-PCM": -76.3}, "energy_without_thermal_terms_by_ωB97M-V_kJ_per_mol": -134.6, "centre": "Si2", "centre's_charge": 1.94, "centre's_neighbours": [{"atoms": "Si2–C5", "group": "CH(C)(C), which leaves", "length_ang": 3.905, "bond_order": 0, "charge": -0.18}, {"atoms": "Si2–O1", "group": "OH", "length_ang": 1.626, "bond_order": 0.77, "charge": -0.94, "hydrogen_bonds_accepted": 0}, {"atoms": "Si2–O3", "group": "OH", "length_ang": 1.637, "bond_order": 0.75, "charge": -0.91, "hydrogen_bonds_accepted": 0}, {"atoms": "Si2–O4", "group": "OH", "length_ang": 1.652, "bond_order": 0.71, "charge": -0.89, "hydrogen_bonds_accepted": 1}, {"atoms": "Si2–O13", "group": "OH", "length_ang": 1.629, "bond_order": 0.77, "charge": -0.94, "hydrogen_bonds_accepted": 0}]}], "barrier": {"at_25_C_kJ_per_mol": {"ωB97M-V": 165.6, "PBE0-D3(BJ)": 160.0, "r²SCAN-D4": 142.5, "LC-ωPBE-D3(BJ)": 166.7, "ωB97M-V in C-PCM": 171.4}, "range_over_the_methods_kJ_per_mol": 28.9, "that_range_as_percent_of_ωB97M-V's_barrier": 17, "by_ωB97M-V_it_runs": "from the separate reactants to saddle 1", "its_parts_by_ωB97M-V_kJ_per_mol": {"energy_in_a_vacuum": 114.9, "the_continuum": 0.9, "zero_point_energy": -0.9, "thermal_enthalpy": -3.9, "minus_T_times_entropy": 54.6}, "the_same_rise_by_the_structures'_B3LYP-D4_kJ_per_mol": 178.6}, "rates": [{"celsius": 25, "barrier_by_ωB97M-V_kJ_per_mol": 165.6, "log10_of_the_rate_per_second_in_pure_water": {"ωB97M-V": -16.2, "PBE0-D3(BJ)": -15.2, "r²SCAN-D4": -12.2, "LC-ωPBE-D3(BJ)": -16.4, "ωB97M-V in C-PCM": -17.2}}, {"celsius": 80, "barrier_by_ωB97M-V_kJ_per_mol": 176.1, "log10_of_the_rate_per_second_in_pure_water": {"ωB97M-V": -13.2, "PBE0-D3(BJ)": -12.3, "r²SCAN-D4": -9.7, "LC-ωPBE-D3(BJ)": -13.3, "ωB97M-V in C-PCM": -14.0}}, {"celsius": 160, "barrier_by_ωB97M-V_kJ_per_mol": 191.3, "log10_of_the_rate_per_second_in_pure_water": {"ωB97M-V": -10.1, "PBE0-D3(BJ)": -9.4, "r²SCAN-D4": -7.3, "LC-ωPBE-D3(BJ)": -10.2, "ωB97M-V in C-PCM": -10.8}}], "another_path": {"mechanism": "direct: no adduct of the new group was found to lie on the path", "points": ["the reactants' complex", {"point": "saddle 2", "what": "Between the two ends of its descents, H17 moves from O4 to O12, H29 moves from O12 to O14 and H30 moves from O14 to C5.", "unstable_mode_per_cm": "1112i", "that_mode_mostly_changes": ["O14–H30", "C5–H30"], "free_energy_at_25_C_kJ_per_mol": {"ωB97M-V": 168.5, "PBE0-D3(BJ)": 152.1, "r²SCAN-D4": 134.6, "LC-ωPBE-D3(BJ)": 169.7, "ωB97M-V in C-PCM": 175.8}, "energy_without_thermal_terms_by_ωB97M-V_kJ_per_mol": 119.8, "centre": "Si2", "centre's_charge": 1.82, "centre's_neighbours": [{"atoms": "Si2–C5", "group": "CH(C)(C), which leaves", "length_ang": 1.96, "bond_order": 0.51, "charge": -0.53}, {"atoms": "Si2–O1", "group": "OH", "length_ang": 1.645, "bond_order": 0.74, "charge": -0.93, "hydrogen_bonds_accepted": 0, "angle_from_the_leaving_atom": 106}, {"atoms": "Si2–O3", "group": "OH", "length_ang": 1.654, "bond_order": 0.73, "charge": -0.91, "hydrogen_bonds_accepted": 0, "angle_from_the_leaving_atom": 105}, {"atoms": "Si2–O4", "group": "O", "length_ang": 1.578, "bond_order": 1.01, "charge": -1.08, "hydrogen_bonds_accepted": 2, "angle_from_the_leaving_atom": 110}], "other_changing_bonds": [{"atoms": "C5–H30", "length_ang": 1.303, "bond_order": 0.47}, {"atoms": "O14–H30", "length_ang": 1.368, "bond_order": 0.3}]}, {"point": "intermediate 1", "what": "an intermediate with the bond whole", "molecules": "SiC₆H₈O₃ + 4 H₂O", "free_energy_at_25_C_kJ_per_mol": {"ωB97M-V": 100.8, "PBE0-D3(BJ)": 97.4, "r²SCAN-D4": 85.7, "LC-ωPBE-D3(BJ)": 106.9, "ωB97M-V in C-PCM": 105.2}, "energy_without_thermal_terms_by_ωB97M-V_kJ_per_mol": 48.6, "centre": "Si2", "centre's_charge": 1.88, "centre's_neighbours": [{"atoms": "Si2–C5", "group": "CH(C)(C), which leaves", "length_ang": 2.427, "bond_order": 0.15, "charge": -0.3}, {"atoms": "Si2–O1", "group": "OH", "length_ang": 1.608, "bond_order": 0.84, "charge": -0.91, "hydrogen_bonds_accepted": 0, "angle_from_the_leaving_atom": 97}, {"atoms": "Si2–O3", "group": "OH", "length_ang": 1.604, "bond_order": 0.86, "charge": -0.91, "hydrogen_bonds_accepted": 0, "angle_from_the_leaving_atom": 102}, {"atoms": "Si2–O4", "group": "O", "length_ang": 1.555, "bond_order": 1.1, "charge": -1.04, "hydrogen_bonds_accepted": 2, "angle_from_the_leaving_atom": 99}], "imaginary_modes_counted_as_real_per_cm": ["12i"]}, {"point": "saddle 3", "what": "Between the two ends of its descents, Si2–O13 forms and Si2–C5 breaks.", "unstable_mode_per_cm": "106i", "that_mode_mostly_changes": ["Si2–O13"], "free_energy_at_25_C_kJ_per_mol": {"ωB97M-V": 113.5, "PBE0-D3(BJ)": 116.1, "r²SCAN-D4": 103.0, "LC-ωPBE-D3(BJ)": 121.4, "ωB97M-V in C-PCM": 120.5}, "energy_without_thermal_terms_by_ωB97M-V_kJ_per_mol": 68.1, "centre": "Si2", "centre's_charge": 1.88, "centre's_neighbours": [{"atoms": "Si2–C5", "group": "CH(C)(C), which leaves", "length_ang": 2.489, "bond_order": 0.13, "charge": -0.29}, {"atoms": "Si2–O1", "group": "OH", "length_ang": 1.618, "bond_order": 0.81, "charge": -0.88, "hydrogen_bonds_accepted": 0, "angle_from_the_leaving_atom": 95}, {"atoms": "Si2–O3", "group": "O", "length_ang": 1.55, "bond_order": 1.13, "charge": -1.04, "hydrogen_bonds_accepted": 2, "angle_from_the_leaving_atom": 97}, {"atoms": "Si2–O4", "group": "OH", "length_ang": 1.599, "bond_order": 0.86, "charge": -0.91, "hydrogen_bonds_accepted": 0, "angle_from_the_leaving_atom": 100}, {"atoms": "Si2–O13", "group": "OH₂", "length_ang": 3.159, "bond_order": 0.04, "charge": -0.82, "hydrogen_bonds_accepted": 0, "angle_from_the_leaving_atom": 178}], "other_imaginary_modes_counted_as_real_per_cm": ["11i"]}, "the products' complex"], "barrier_at_25_C_kJ_per_mol": {"ωB97M-V": 168.5, "PBE0-D3(BJ)": 152.1, "r²SCAN-D4": 134.6, "LC-ωPBE-D3(BJ)": 169.7, "ωB97M-V in C-PCM": 175.8}}, "net_reaction": {"about": "That bond's reaction with the neutral reagent, between separate molecules in the continuum with no explicit water, each at 1 mol/L but for water, which is pure. Against eight measured equilibria, ωB97M-V's net reactions are 28 kJ/mol (109%) too favourable for the four in which HF replaces a borate's OH, and 6 (47%) off on average for the rest.", "smiles": "O + O[Si](O)(O)c1ccccc1 >> O[Si](O)(O)O + c1ccccc1", "free_energy_at_25_C_kJ_per_mol": {"ωB97M-V": -110.6, "PBE0-D3(BJ)": -103.7, "r²SCAN-D4": -112.6, "LC-ωPBE-D3(BJ)": -105.0, "CCSD(T)": -109.7, "ωB97M-V in C-PCM": -113.7}, "energy_without_thermal_terms_by_ωB97M-V_kJ_per_mol": -97.5}, "other_saddles_or_held_points": {"about": "These are the structures' own B3LYP-D4 energies, with no thermal terms, above the reactants' complex. None is on the paths above.", "list": [{"between": ["the products' complex", "a side reaction's product"], "is_a_saddle": true, "energy_kJ_per_mol": 111.6, "changing_bonds_ang": ["Si–C 2.49", "Si–O 3.18"]}]}, "starts_in_the_search": 6018, "series": ["Si(OH)₃ bound to an organic group, in which what changes is the group that leaves", "Si(OH)₃–C₆H₅ with each etchant"], "structures_ang": {"the separate cluster": ["O -1.765 0.287 -2.382", "Si -1.561 -0.542 -0.974", "O -2.835 -0.345 0.047", "O -1.460 -2.078 -1.557", "C -0.055 -0.024 -0.033", "C -0.125 0.541 1.256", "C 1.036 0.928 1.933", "C 2.288 0.757 1.332", "C 2.377 0.198 0.052", "C 1.216 -0.189 -0.623", "H -1.804 1.254 -2.338", "H -3.729 -0.534 -0.276", "H -1.303 -2.795 -0.925", "H -1.095 0.679 1.738", "H 0.964 1.365 2.932", "H 3.195 1.060 1.861", "H 3.353 0.062 -0.420", "H 1.304 -0.625 -1.622"], "the reactants' complex": ["O -2.059 -0.882 1.300", "Si -1.506 -1.349 -0.170", "O -2.822 -2.121 -0.796", "O -0.290 -2.449 -0.095", "C -0.952 0.121 -1.163", "C 0.035 -0.004 -2.161", "C 0.480 1.109 -2.880", "C -0.056 2.374 -2.613", "C -1.042 2.519 -1.629", "C -1.484 1.403 -0.913", "O 2.121 -1.381 0.555", "O 1.470 -1.662 3.225", "O 1.647 1.285 0.794", "O -0.167 0.444 2.720", "H -1.436 -0.359 1.865", "H -2.744 -2.508 -1.680", "H 0.621 -2.107 0.089", "H 0.473 -0.983 -2.375", "H 1.250 0.992 -3.647", "H 0.295 3.247 -3.170", "H -1.462 3.506 -1.417", "H -2.246 1.534 -0.141", "H 2.940 -1.603 0.087", "H 2.037 -0.391 0.527", "H 1.797 -1.696 2.295", "H 0.974 -2.487 3.347", "H 1.177 1.656 0.031", "H 0.948 1.134 1.473", "H -0.396 0.965 3.505", "H 0.399 -0.307 3.040"], "saddle 1": ["O 2.495 -0.011 0.345", "Si 0.920 -0.524 0.644", "O 0.216 -1.733 -0.285", "O 0.019 0.329 1.782", "C 0.249 0.883 -0.822", "C 0.471 0.546 -2.180", "C 0.788 1.510 -3.139", "C 0.885 2.856 -2.767", "C 0.654 3.231 -1.437", "C 0.338 2.257 -0.488", "O -2.171 0.136 -0.171", "O -2.696 -1.600 1.669", "O -0.664 -2.854 2.962", "O 1.487 -1.730 1.803", "H 2.574 0.724 -0.277", "H 0.395 -2.622 0.055", "H 0.066 -0.051 2.671", "H 0.394 -0.499 -2.487", "H 0.956 1.217 -4.179", "H 1.132 3.615 -3.514", "H 0.718 4.283 -1.147", "H 0.155 2.566 0.545", "H -1.001 0.367 -0.368", "H -2.323 -0.578 0.546", "H -2.522 -0.222 -1.004", "H -1.949 -2.085 2.114", "H -0.641 -3.809 2.800", "H -3.284 -2.290 1.326", "H 0.185 -2.501 2.577", "H 2.155 -1.410 2.426"], "the products' complex": ["O 2.120 -1.272 1.729", "Si 0.986 -1.085 0.580", "O 0.419 -2.602 0.341", "O -0.153 -0.063 1.203", "C -1.523 -0.717 -2.390", "C -1.860 0.504 -1.796", "C -2.742 0.533 -0.707", "C -3.283 -0.661 -0.211", "C -2.945 -1.882 -0.806", "C -2.069 -1.909 -1.898", "O 1.185 2.436 1.651", "O 1.687 2.173 -1.041", "O 1.545 -0.508 -0.836", "O 3.413 0.983 2.589", "H 2.613 -0.479 2.051", "H -0.259 -2.722 -0.341", "H -0.922 0.153 0.647", "H -1.433 1.435 -2.178", "H -3.009 1.487 -0.246", "H -3.967 -0.637 0.641", "H -3.367 -2.813 -0.420", "H -1.811 -2.862 -2.368", "H 0.576 1.669 1.622", "H 2.000 2.060 2.047", "H 2.577 2.491 -1.257", "H 1.555 2.399 -0.086", "H -0.833 -0.741 -3.238", "H 1.619 0.478 -0.956", "H 4.256 1.153 2.139", "H 3.625 0.998 3.536"], "saddle 2": ["O 0.413 -1.969 -1.154", "Si 0.414 -1.310 0.354", "O 1.684 -2.112 1.048", "O -0.949 -1.327 1.150", "C 1.025 0.539 0.129", "C 2.117 0.720 -0.770", "C 3.156 1.595 -0.476", "C 3.134 2.313 0.728", "C 2.072 2.173 1.632", "C 1.030 1.303 1.335", "O -1.963 -1.175 -2.326", "O -2.519 0.796 1.234", "O -3.066 -2.297 -0.138", "O -1.265 1.135 -1.099", "H -0.363 -1.756 -1.720", "H 1.874 -1.918 1.978", "H -1.946 -0.030 1.288", "H 2.127 0.161 -1.709", "H 3.985 1.725 -1.176", "H 3.954 2.998 0.962", "H 2.065 2.748 2.561", "H 0.196 1.198 2.033", "H -2.370 -1.329 -3.191", "H -2.522 -1.642 -1.648", "H -3.431 0.471 1.188", "H -1.573 0.376 -1.663", "H -3.042 -3.265 -0.131", "H -2.265 -2.006 0.393", "H -1.875 1.133 -0.306", "H -0.095 0.751 -0.504"], "intermediate 1": ["O -0.331 -0.595 -2.421", "Si -0.309 -0.795 -0.826", "O 0.911 -1.764 -0.445", "O -1.617 -0.733 0.015", "C 0.582 1.394 -0.275", "C 1.747 1.319 -1.069", "C 2.957 0.933 -0.494", "C 3.017 0.645 0.875", "C 1.874 0.748 1.679", "C 0.661 1.135 1.112", "O -1.473 -1.555 2.562", "O -3.733 0.539 -1.012", "O 1.003 -2.573 2.055", "O -2.344 0.837 -3.335", "H -1.072 -0.037 -2.814", "H 0.994 -2.079 0.509", "H -2.989 0.032 -0.582", "H 1.691 1.553 -2.134", "H 3.857 0.859 -1.109", "H 3.966 0.339 1.322", "H 1.934 0.532 2.747", "H -0.233 1.226 1.730", "H -1.469 -0.770 3.130", "H -1.577 -1.205 1.633", "H -4.464 -0.093 -1.088", "H -2.947 0.809 -2.545", "H 0.135 -2.212 2.377", "H 1.679 -2.081 2.546", "H -2.114 1.772 -3.448", "H -0.334 1.822 -0.696"], "saddle 3": ["O -2.267 -1.192 0.952", "Si -0.880 -0.724 0.262", "O -0.402 -1.274 -1.106", "O 0.079 -0.180 1.420", "C -1.793 1.429 -0.590", "C -0.547 1.853 -1.100", "C 0.249 2.724 -0.357", "C -0.205 3.197 0.881", "C -1.454 2.808 1.380", "C -2.254 1.935 0.643", "O 2.544 0.346 0.698", "O 2.073 -0.466 -1.859", "O 0.181 -3.462 1.425", "O 0.419 -3.822 -1.333", "H -2.945 -1.603 0.393", "H 2.513 0.053 -0.250", "H 1.038 0.037 1.187", "H -0.207 1.487 -2.070", "H 1.220 3.040 -0.742", "H 0.422 3.877 1.463", "H -1.803 3.190 2.342", "H -3.232 1.630 1.021", "H 3.176 -0.248 1.130", "H 0.123 -2.874 -1.349", "H 2.569 -1.254 -2.126", "H 1.158 -0.792 -1.651", "H 0.363 -3.694 0.486", "H 1.000 -3.051 1.738", "H -2.464 0.838 -1.220", "H 1.328 -3.809 -1.668"]}, "run_times": ["search by a learned potential (OrbMol-v2) plus a model of solvation (30 atoms): 848 s on 32 vCPUs (Intel Xeon).", "convergence of saddles, with the descents to their ends, by B3LYP-D4 in C-PCM water, in PySCF, 5 runs (30 atoms): 726 to 1,511 s each on 8 vCPUs (AMD EPYC).", "relaxation of the lowest candidates by B3LYP-D4 in C-PCM water, in PySCF, 4 runs (30 atoms): 152 to 973 s each on 8 vCPUs (AMD EPYC, Intel Xeon).", "vibrations by B3LYP-D4 in C-PCM water, in PySCF, 6 runs (30 atoms): 490 to 841 s each on 32 vCPUs (AMD EPYC, Intel Xeon).", "def2-TZVPD single points in PySCF, in four functionals in SMD water, and in ωB97M-V also in C-PCM and a vacuum, 9 runs (30 atoms): 579 to 891 s each on 8 vCPUs (AMD EPYC, Intel Xeon).", "search by a learned potential (OrbMol-v2) plus a model of solvation, 3 runs (12 to 18 atoms): 26 to 287 s each on 16 vCPUs (AMD EPYC).", "relaxation of the lowest candidates by B3LYP-D4 in C-PCM water, in PySCF, 5 runs (3 to 18 atoms): 17 to 396 s each on 4 vCPUs (AMD EPYC).", "vibrations by B3LYP-D4 in C-PCM water, in PySCF (18 atoms): 297 s on 16 vCPUs (AMD EPYC).", "vibrations by B3LYP-D4 in C-PCM water, in PySCF, 4 runs (3 to 12 atoms): 7 to 235 s each on 4 vCPUs (AMD EPYC, Intel Xeon).", "search by a learned potential (OrbMol-v2) plus a model of solvation, 2 runs (3 to 9 atoms): 10 to 208 s each on 4 vCPUs (AMD EPYC).", "def2-TZVPD single points in PySCF, in four functionals in SMD water, and in ωB97M-V also in C-PCM and a vacuum, 5 runs (3 to 18 atoms): 18 to 479 s each on 4 vCPUs (AMD EPYC, Intel Xeon)."]}